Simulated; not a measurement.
{"formula": "RhF3", "space_group": "Fd-3m", "property": "band gap under pressure", "method": {"name": "r²SCAN, from cells of slightly less and more volume with the shape and atoms relaxed, at 0 K", "program": "dft", "known_error": "In our tests of r²SCAN on nine mostly stiff crystals without moments, the gap's dE/d ln V was on average 1.0 eV from the measured one and its dE/dP 7 meV per GPa, though a soft crystal's error per GPa can be many times that."}, "notes": ["The remaining notes are on the crystal's structure and ground state.", "In our tests on compounds of Rh, Ir, Pd, Pt or Au with oxygen or a halogen, the gap in r²SCAN was typically 30 to 50% narrower than HSE06's, which may itself be too wide."], "structure": {"origin_choice": 2, "cell": {"a": 10.27}, "sites": [["Rh", "16c", 0, 0, 0], ["F", "48f", 0.3261, 0.125, 0.125]], "relaxed_in": "r²SCAN", "starting_structure": "a calculated one from the Open Quantum Materials Database"}, "values": {"gap_slope_with_pressure_meV_per_GPa": 88.1, "gap_slope_with_log_volume_eV": -4.41, "least_direct_gap_slope_with_log_volume_eV": -4.49, "hydrostatic_bulk_modulus_GPa": 50.1}, "ground_state": {"method": "r²SCAN", "program": "dft", "energy_above_hull_meV_per_atom": 31, "band_gap_eV": 1.38, "magnetic_order": "none"}, "notes_on_the_results": {"notes": ["With 2% less and more volume (steps of 0.02 in ln V), and the shape and atoms relaxed, the pressure changes by +1.01 and −0.99 GPa, which is a bulk modulus of 50.1 GPa.", "The r²SCAN gap changes by +89 meV when squeezed and by −87 meV when stretched, so dE/d ln V is −4.41 eV and dE/dP is 88.1 meV per GPa.", "The least direct gap changes by +91 meV when squeezed and by −89 meV when stretched, so its dE/d ln V is −4.49 eV and its dE/dP is 89.7 meV per GPa.", "The remaining notes are on the crystal's structure and ground state.", "The crystal lies 31 meV per atom above another structure of this formula, a measured one (COD 2310599) in space group R-3c."]}, "run_times": {"this_property": ["r²SCAN relaxation in a fixed cell, 2 runs (16 atoms, 5×5×5 k-mesh): 8 s (1 step) and 14 s (4 steps) on 4 vCPUs (AMD EPYC).", "r²SCAN relaxation in a fixed cell (16 atoms, 5×5×5 k-mesh, 3 steps): 7 s on 16 vCPUs (AMD EPYC).", "r²SCAN single point with band energies, 3 runs (16 atoms, 4×4×4 k-mesh, bands at 9 k-points): 9 to 10 s each on 4 vCPUs (AMD EPYC), summing to 28 s.", "Together these used 5.2 vCPU-minutes."]}}